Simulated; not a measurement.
{"formula": "Sc2Hf3Co2", "space_group": "C2/m", "property": "plasma frequency and Fermi velocity", "method": {"name": "r²SCAN", "program": "The DFT code and BoltzTraP2 26.3.1", "known_error": "In our tests on 28 metals, its plasma frequencies missed the measured ones by 13% in the median and were mostly too high, most of all in the magnets Fe and FeSn, at 1.7 and 2.6 times the measured."}, "notes": ["BoltzTraP2 interpolated the bands from 644 irreducible k-points. The sums over the Fermi surface are at 300 K, without spin–orbit coupling. The plasma frequency is Drude's, unscreened. All electrons are taken to have one mean free path λ, which isn't calculated. Correlations that make electrons heavier are left out.", "These are the figures of the magnetic order that is given, and can change much with that order.", "The remaining notes are on the crystal's structure and ground state.", "r²SCAN puts the magnetic metals Cr, Fe and Co too low in energy beside many of their compounds, so one that has been made can seem unstable, most of all where that element is among its competing phases.", "r²SCAN can give a metal moments that are too large, or that the real one lacks, and can choose the wrong order."], "structure": {"cell": {"a": 11.207, "b": 3.251, "c": 8.217, "beta": 115.69}, "sites": [["Sc", "4i", 0.3447, 0, 0.1906], ["Hf", "2a", 0, 0, 0], ["Hf", "4i", 0.1182, 0, 0.4396], ["Co", "4i", 0.3277, 0, 0.7634]], "relaxed_in": "r²SCAN", "starting_structure": "a calculated one from the Alexandria database"}, "values": {"plasma_frequency_eV": 1.62, "rms_fermi_velocity_1e5_m_per_s": 1.76, "resistivity_times_mean_free_path_1e-16_ohm_m2": 36.6, "lowest_plasma_frequency_eV": 0.96, "highest_plasma_frequency_eV": 2.3, "resistivity_times_mean_free_path_along_best_axis_1e-16_ohm_m2": 19.9, "resistivity_times_mean_free_path_along_worst_axis_1e-16_ohm_m2": 81.1}, "ground_state": {"method": "r²SCAN", "program": "dft", "energy_above_hull_meV_per_atom": 71, "magnetic_order": "antiferromagnetic"}, "notes_on_the_results": {"notes": ["The plasma frequency is 2.30 eV along b, 1.30 at 5° from the normal to the bc plane and 0.96 at 5° from c, with a root mean square of 1.62. On their own k-mesh, these sums have 0.63 states per eV and atom at the Fermi level.", "The resistivity times λ is 19.9 × 10⁻¹⁶ Ω m² along b, 51.6 at 2° from the normal to the bc plane and 81.1 at 2° from c, with a harmonic mean of 36.6."]}, "run_times": {"this_property": ["r²SCAN single point with band energies, 6 runs (14 atoms, 450 k-points, spin-polarised): from 1.9 min (bands at 104 k-points) to 3.0 min (bands at 320 k-points) on 16 vCPUs (AMD EPYC), summing to 15 min.", "BoltzTraP2, band interpolation and Boltzmann transport, 3 runs (14 atoms): from 5 s (22 bands, 104 irreducible k-points) to 11 s (24 bands, 644 irreducible k-points) on 4 vCPUs (AMD EPYC), summing to 22 s.", "Together these used 3.9 vCPU-hours."]}}